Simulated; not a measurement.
{"formula": "Hf4IrCu3", "space_group": "Pmmm", "property": "magnetic ground state among collinear orders", "method": {"name": "r²SCAN", "program": "dft", "known_error": "On metals with no moment on V to Ni or in an f shell in our tests, it told rightly whether a magnet has a net moment or is an antiferromagnet in 4 of 7, gave moments to 7 of 18 that have no magnetic order, and made weak magnets' moments several times too large. Its competing phases and elements may have used any of our builds. Put on one zero, their energies agreed within 0.13 meV per atom in nine of ten, but about one magnetic run in fifty ended in another state."}, "notes": ["The moments are spins alone, and a site's is that within a sphere whose radius is about 0.4 of its atom's shortest bond.", "A label such as Hf2 counts that element's sites, in the structure's order.", "The values with spin–orbit coupling rest on a further run, with no atom moved and the spins started along c. All the others leave it out."], "caution": "Some of these results are doubtful; see the notes after them.", "structure": {"cell": {"a": 3.262, "b": 4.553, "c": 9.099}, "sites": [["Hf", "1a", 0, 0, 0], ["Hf", "1c", 0, 0, 0.5], ["Hf", "2r", 0, 0.5, 0.2496], ["Ir", "1f", 0.5, 0.5, 0], ["Cu", "1h", 0.5, 0.5, 0.5], ["Cu", "2s", 0.5, 0, 0.2565]], "relaxed_in": "r²SCAN", "starting_structure": "a calculated one from the Alexandria database"}, "values": {"magnetic_order": "antiferromagnetic", "kind_of_order_is_decided_in_this_method": false, "net_moment_μB_per_formula_unit": 0.0, "site_moments_μB": {"Hf2": [0.17, -0.17], "Hf3": [0.08, -0.08], "Cu1": [0.06, -0.06]}, "with_spin_orbit": {"sizes_of_spin_moments_μB": {"Hf": {"from": 0.0, "to": 0.19}}}, "without_it_on_the_same_k_points": {"sizes_of_spin_moments_μB": {"Hf": {"from": 0.0, "to": 0.19}}}, "list_of_orders": [{"order": "the ground state's order (spins opposed in all of the Hf2–Hf2 pairs at 9.07 Å)", "energy_meV_per_magnetic_atom": -1.9}, {"order": "parallel spins", "energy_meV_per_magnetic_atom": 0}, {"order": "no moments", "energy_meV_per_magnetic_atom": 3.0}]}, "ground_state": {"method": "r²SCAN", "program": "dft", "energy_above_hull_meV_per_atom": 69}, "notes_on_the_results": {"notes": ["By their coarse meshes of k-points, the list's energies can be several meV off.", "The magnetic order is undecided, since the lowest states are too close to rank with confidence. One of them has a net moment of 0.8 μB per formula unit, and the values are for another. Spins are parallel out to 7.95 Å, and opposed in half of the Hf2–Hf2 pairs at 9.10 Å and in half at 9.67 Å. The spins form alternating (001) layers, 9.1 Å apart. DFT often gives a metal weak moments that the real one lacks, so this one's may not be real.", "This is the lowest state found from ten collinear starts. The list's distances and energies, per magnetic atom, are from rougher runs with fewer k-points, on the structure relaxed from parallel spins. With the two compared states relaxed and with the full k-points, this state lies 2.2 meV per magnetic atom below parallel spins. The atoms that count as magnetic here are 1/4 of the Hf."]}}